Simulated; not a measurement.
{"formula": "C6H24Ba2N2NiO24", "space_group": "P-1", "property": "effective masses", "method": {"name": "r²SCAN+U+rVV10 without spin–orbit coupling or phonons, as the bare bands' conductivity masses, averaged over each edge's carriers at 300 K", "program": "The DFT code and BoltzTraP2 26.3.1"}, "notes": ["A carrier's mass is the harmonic mean over directions.", "The distance to the next band is the least at one k-point, among the states within 0.1 eV of the edge.", "A density-of-states mass is that of one band with both spins which would hold as many carriers.", "The moments are held in their order, which a real crystal may have lost at 300 K. Another order, even of nearly the same energy, can halve or double a heavy mass.", "Values are capped at 50 mₑ. A heavier mass is only rough, and the interpolation's noise can make it far too light.", "These masses can depend strongly on the U, and with the same U two codes differed by a quarter in one of our tests. Real carriers in such a crystal may hop as small polarons, which are left out.", "Coordinates of k are in the reciprocal axes of the conventional cell.", "The remaining notes are on the crystal's structure and ground state.", "In our tests on oxides of divalent Mn or Ni, the gap in r²SCAN with a U was mostly too narrow, by up to 1.8 eV.", "r²SCAN+U+rVV10 can choose the wrong magnetic order, or give one to a crystal that really has none."], "caution": "Some of these results are doubtful; see the notes after them.", "values": {"electron_mass_mₑ": 42, "electron_masses_by_direction_mₑ": {"at 2° from a": 16, "at 21° from the normal to the ac plane": "over 50", "at 13° from [01−1]": "over 50"}, "electron_mass_within_layers_mₑ": 30, "electron_density_of_states_mass_mₑ": 13, "effective_density_of_conduction_states_at_300_K_per_cm3": 1.2e+21, "conduction_bottom_at": "zone-boundary point k = (0.5, −0.5, 0)", "distance_to_the_next_conduction_band_of_its_spin_eV": 0.1, "distance_to_the_conduction_bottom_of_the_other_spin_eV": 0.0, "hole_mass_mₑ": 15, "hole_masses_by_direction_mₑ": {"at 20° from [101]": 7.1, "at 3° from [10−1]": 20, "at 3° from the normal to the ac plane": "over 50"}, "hole_mass_within_layers_mₑ": 10, "hole_density_of_states_mass_mₑ": 6.2, "effective_density_of_valence_states_at_300_K_per_cm3": 3.9e+20, "valence_top_at": "zone-boundary point k = (0.5, −0.5, 0)", "distance_to_the_next_valence_band_of_its_spin_eV": 0.3, "distance_to_the_valence_top_of_the_other_spin_eV": 0.56}, "structure": {"cell": {"a": 7.049, "b": 9.104, "c": 9.738, "alpha": 111.32, "beta": 103.71, "gamma": 96.35}, "sites": [["Ba", "2i", 0.2818, 0.1768, 0.525], ["Ni", "1a", 0, 0, 0], ["C", "2i", 0.299, 0.9072, 0.2013], ["C", "2i", 0.3153, 0.8242, 0.9201], ["C", "2i", 0.3151, 0.7792, 0.0547], ["O", "2i", 0.0643, 0.5537, 0.1637], ["O", "2i", 0.0909, 0.4321, 0.6653], ["O", "2i", 0.1111, 0.2642, 0.7762], ["O", "2i", 0.1424, 0.9138, 0.5934], ["O", "2i", 0.1734, 0.2229, 0.0475], ["O", "2i", 0.1784, 0.376, 0.3671], ["O", "2i", 0.1854, 0.0052, 0.1943], ["O", "2i", 0.1897, 0.9006, 0.8797], ["O", "2i", 0.3882, 0.6984, 0.5439], ["O", "2i", 0.3957, 0.9089, 0.3276], ["O", "2i", 0.44, 0.7769, 0.8484], ["O", "2i", 0.484, 0.5465, 0.2291], ["N", "2i", 0.0439, 0.382, 0.7602], ["H", "2i", 0.0632, 0.4267, 0.3599], ["H", "2i", 0.1419, 0.2485, 0.956], ["H", "2i", 0.1628, 0.923, 0.6998], ["H", "2i", 0.1787, 0.3279, 0.26], ["H", "2i", 0.2166, 0.831, 0.553], ["H", "2i", 0.1819, 0.6821, 0.0148], ["H", "2i", 0.3139, 0.2113, 0.0671], ["H", "2i", 0.3396, 0.5271, 0.2038], ["H", "2i", 0.3337, 0.5823, 0.4852], ["H", "2i", 0.4059, 0.721, 0.6534], ["H", "2i", 0.4438, 0.7282, 0.0834], ["H", "2i", 0.4818, 0.5587, 0.8001]], "relaxed_in": "r²SCAN+U+rVV10 (U = 2.4 eV on Ni)", "starting_structure": "a measured one from the Crystallography Open Database"}, "ground_state": {"method": "r²SCAN+U+rVV10", "program": "dft", "energy_above_hull_meV_per_atom": 180, "magnetic_order": "ferromagnetic", "kind_of_order_is_decided_in_this_method": false}, "notes_on_the_results": {"notes": ["Electrons, whose edge lies at the zone-boundary point k = (0.5, −0.5, 0): 15.8 mₑ at 2° from a, 200 at 21° from the normal to the ac plane and 400 at 13° from [01−1], with a harmonic mean of 42.3. Within the layers the mass runs from 15.8 mₑ at 2° from a to 350 at 15° from c, with a harmonic mean of 30.2, or 24.0 with the heavier counted as 50. Their density-of-states mass, that of one band with both spins which would hold as many carriers as all their valleys do, is 13.4 mₑ. At the edge's own wavevector, the next band of its spin lies 0.14 eV higher. Among the states within 0.1 eV of the edge, that vertical distance falls to about 0.10 eV. The other spin's edge lies at about the same level.", "Holes, whose edge lies at the zone-boundary point k = (0.5, −0.5, 0): 7.12 mₑ at 20° from [101], 19.7 at 3° from [10−1] and 220 at 3° from the normal to the ac plane, with a harmonic mean of 15.3. Within the layers the mass runs from 7.12 mₑ at 20° from [101] to 19.7 along [10−1], with a harmonic mean of 10.5. Their density-of-states mass, that of one band with both spins which would hold as many carriers as all their valleys do, is 6.22 mₑ. At the edge's own wavevector, the next band of its spin lies 0.55 eV lower. Among the states within 0.1 eV of the edge, that vertical distance falls to about 0.30 eV. The other spin's edge lies about 0.56 eV lower.", "The remaining notes are on the crystal's structure and ground state.", "Its volume ends 6% smaller than in the measured structure from which it began. The calculation leaves out thermal and zero-point expansion.", "The magnetic order is undecided, since the lowest states are too close to rank with confidence. The spins lie 7.0 Å or more apart and hardly couple, so they would be paramagnetic at all but the lowest temperatures."], "on_the_method": {"known_error": "We have no test on magnets or on bands as narrow as its electrons' and holes', whose masses depend strongly on the functional and the U, and whose real carriers often hop as small polarons."}}, "run_times": {"this_property": ["r²SCAN+U+rVV10 single point with band energies, 4 runs (59 atoms, 96 k-points, spin-polarised): from 84 s (bands at 50 k-points) to 3.7 min (bands at 266 k-points) on 16 vCPUs, summing to 9.1 min.", "BoltzTraP2, band interpolation and Boltzmann transport (59 atoms, 6 bands, 280 irreducible k-points): 3 s on 4 vCPUs (AMD EPYC).", "Together these used 2.4 vCPU-hours."]}}